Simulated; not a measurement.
{"formula": "Sr2LaMoO6", "space_group": "C2/m", "property": "a calculation that gave no result", "of": {"calculation": "magnetocrystalline anisotropy", "settings": {"functional": "r2SCAN", "self-consistent": false}}, "method": {"name": "magnetocrystalline anisotropy, for the crystal as relaxed in r²SCAN+U (U = 2.7 eV on Mo)", "program": "dft"}, "notes": ["The remaining notes are on the crystal's structure and ground state.", "The gap in r²SCAN+U may be too narrow, but a U on Mo or W can also open a gap in a crystal that is really a metal.", "r²SCAN+U can choose the wrong magnetic order, or give one to a crystal that really has none.", "A U can give moments to a compound with one d electron that really has none, as it does the metal SrVO₃, and VO₂, whose ions really pair."], "structure": {"cell": {"a": 10.136, "b": 5.989, "c": 6.01, "beta": 124.53}, "sites": [["Sr", "4i", 0.2452, 0, 0.7202], ["La", "2a", 0, 0, 0], ["Mo", "2d", 0, 0.5, 0.5], ["O", "4i", 0.285, 0, 0.1799], ["O", "8j", 0.0621, 0.2646, 0.3349]], "relaxed_in": "r²SCAN+U (U = 2.7 eV on Mo)", "starting_structure": "a calculated one from the Alexandria database"}, "ground_state": {"method": "r²SCAN+U", "program": "dft", "energy_above_hull_meV_per_atom": 56, "magnetic_order": "antiferromagnetic"}, "notes_on_the_results": {"notes": ["The anisotropy is not settled, since second variation couldn't be solved, and self-consistent runs alone aren't made for an order of so low a symmetry. The finest k-mesh has 60 points, with a smearing of 0.05 eV.", "The remaining notes are on the crystal's structure and ground state.", "Another structure of this formula, one built by analogy with a form of Sr₂GdMoO₆, in space group P2_1/c, lies 9 meV per atom below the crystal."]}, "run_times": {"this_calculation": ["r²SCAN single point with force-theorem magnetic anisotropy, stopped by an error (20 atoms, 32 k-points, spin-polarised): 43 s on 16 vCPUs (AMD EPYC).", "r²SCAN single point, 2 runs (20 atoms, spin-polarised): 23 s (32 k-points) and 33 s (60 k-points) on 16 vCPUs (AMD EPYC).", "pymatgen, Ewald sums of magnetic dipoles: 1 s on 4 vCPUs (AMD EPYC).", "Together these used 26 vCPU-minutes."]}}